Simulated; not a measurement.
{"series": "recombinative desorption, as the crystal changes (reaction: Cl* + H* → HCl(g); face: (001)-2×1; cover of the other sites: H; site: neighbouring atoms of two dimers in one row; strain: strained by −3.0% in its plane)", "what_changes": "the crystal", "about": "These values are gathered from the members' own records, and the series may have further members that aren't given here. A pair of members is compared in the methods that have both. The methods disagree on it if two put it in opposite orders, each by more than any stated margin, and it's otherwise too close to tell if one is within that margin. Signs are counted likewise. A percentage is null where the mean size is within the margin. Agreement between methods doesn't show that they're right.", "quantities": [{"quantity": "the barrier from the lowest earlier minimum on the surface to the saddle, in eV", "methods_and_checks": ["Plane-wave PAW DFT on slabs in the DFT code, with no zero-point terms. A learned potential proposed the structures, r²SCAN+rVV10 converged them, and any other method is a single point on those. This sort of step missed our check against measurements. Against 6 measured barriers to the desorption of H₂ from Si, Ge and diamond, and of HCl and HBr from Ge, with zero-point terms added and the lowest of our mechanisms for each, r²SCAN+rVV10 was off by 0.33 eV on average (15% of their mean size), and too high in 4. On the same structures the error was 0.34 eV (15%) in HSE06-D3(BJ), 0.43 eV (19%) in rev-vdW-DF2, 0.49 eV (21%) in RPBE. Of 8 differences over 0.3 eV between those cases, r²SCAN+rVV10 had the right sign in 8, and was off by 0.63 eV (39%) on average. Most of the references rest on desorption peaks with an assumed prefactor, and are uncertain by about 15%. The largest misses, on diamond, are each for one mechanism. RPBE has no dispersion term, so can put a state that dispersion binds, as it does a large adsorbed molecule, far too high. The methods' agreement is therefore also counted without it. A value “on a cluster” is a hybrid's on the slab, corrected to the named method on a cluster that is cut from it, and so isn't independent of that hybrid's."], "members": [{"member": "Ge, at neighbouring atoms of two dimers in one row (Ge–Cl and Ge–H)", "note": "Its own record lists a doubt. Its saddle is very loose, or another motion's.", "r²SCAN+rVV10": 2.04, "HSE06-D3(BJ)": 2.01, "rev-vdW-DF2": 1.62, "RPBE": 1.64, "ωB97M-V on a cluster": 2.07}, {"member": "Si, at neighbouring atoms of two dimers in one row (Si–Cl and Si–H)", "note": "Its own record lists a doubt. Its saddle is very loose, or another motion's.", "r²SCAN+rVV10": 3.08, "CCSD(T) on a cluster": 3.14, "HSE06-D3(BJ)": 3.02, "rev-vdW-DF2": 2.79, "RPBE": 2.8, "ωB97M-V on a cluster": 3.11}], "agreement": {"margin": 0.03, "all methods but RPBE and ωB97M-V on a cluster and CCSD(T) on a cluster": {"on_each_member's_sign": {"agree": 2, "disagree": 0}, "on_each_pair's_order": {"agree": 1, "disagree": 0}}, "all methods": {"on_each_member's_sign": {"agree": 2, "disagree": 0}, "on_each_pair's_order": {"agree": 1, "disagree": 0}}, "HSE06-D3(BJ) against r²SCAN+rVV10": {"on_each_member's_sign": {"agree": 2, "disagree": 0}, "on_each_pair's_order": {"agree": 1, "disagree": 0}, "mean_difference": -0.045, "mean_absolute_difference_as_percent_of_the_mean_size": 1.8, "mean_absolute_difference_in_changes_between_members_as_percent_of_their_mean_size": 2.9}, "rev-vdW-DF2 against r²SCAN+rVV10": {"on_each_member's_sign": {"agree": 2, "disagree": 0}, "on_each_pair's_order": {"agree": 1, "disagree": 0}, "mean_difference": -0.355, "mean_absolute_difference_as_percent_of_the_mean_size": 13.9, "mean_absolute_difference_in_changes_between_members_as_percent_of_their_mean_size": 12.5}, "RPBE against r²SCAN+rVV10": {"on_each_member's_sign": {"agree": 2, "disagree": 0}, "on_each_pair's_order": {"agree": 1, "disagree": 0}, "mean_difference": -0.34, "mean_absolute_difference_as_percent_of_the_mean_size": 13.3, "mean_absolute_difference_in_changes_between_members_as_percent_of_their_mean_size": 11.5}, "ωB97M-V on a cluster against r²SCAN+rVV10": {"on_each_member's_sign": {"agree": 2, "disagree": 0}, "on_each_pair's_order": {"agree": 1, "disagree": 0}, "mean_difference": 0.03, "mean_absolute_difference_as_percent_of_the_mean_size": 1.2, "mean_absolute_difference_in_changes_between_members_as_percent_of_their_mean_size": 0.0}}}, {"quantity": "the largest rise on the whole way from the reactants to the products, any desorption included, in eV", "methods_and_checks": ["Plane-wave PAW DFT on slabs in the DFT code, with no zero-point terms. A learned potential proposed the structures, r²SCAN+rVV10 converged them, and any other method is a single point on those. This sort of step missed our check against measurements. Against 6 measured barriers to the desorption of H₂ from Si, Ge and diamond, and of HCl and HBr from Ge, with zero-point terms added and the lowest of our mechanisms for each, r²SCAN+rVV10 was off by 0.33 eV on average (15% of their mean size), and too high in 4. On the same structures the error was 0.34 eV (15%) in HSE06-D3(BJ), 0.43 eV (19%) in rev-vdW-DF2, 0.49 eV (21%) in RPBE. Of 8 differences over 0.3 eV between those cases, r²SCAN+rVV10 had the right sign in 8, and was off by 0.63 eV (39%) on average. Most of the references rest on desorption peaks with an assumed prefactor, and are uncertain by about 15%. The largest misses, on diamond, are each for one mechanism. RPBE has no dispersion term, so can put a state that dispersion binds, as it does a large adsorbed molecule, far too high. The methods' agreement is therefore also counted without it. A value “on a cluster” is a hybrid's on the slab, corrected to the named method on a cluster that is cut from it, and so isn't independent of that hybrid's."], "members": [{"member": "Ge, at neighbouring atoms of two dimers in one row (Ge–Cl and Ge–H)", "note": "Its own record lists a doubt.", "r²SCAN+rVV10": 2.35, "HSE06-D3(BJ)": 2.35, "rev-vdW-DF2": 1.9, "RPBE": 1.64, "ωB97M-V on a cluster": 2.44}, {"member": "Si, at neighbouring atoms of two dimers in one row (Si–Cl and Si–H)", "note": "Its own record lists a doubt.", "r²SCAN+rVV10": 3.2, "HSE06-D3(BJ)": 3.2, "rev-vdW-DF2": 3.14, "RPBE": 2.8}], "agreement": {"margin": 0.03, "all methods but RPBE and ωB97M-V on a cluster": {"on_each_member's_sign": {"agree": 2, "disagree": 0}, "on_each_pair's_order": {"agree": 1, "disagree": 0}}, "all methods": {"on_each_member's_sign": {"agree": 2, "disagree": 0}, "on_each_pair's_order": {"agree": 1, "disagree": 0}}, "HSE06-D3(BJ) against r²SCAN+rVV10": {"on_each_member's_sign": {"agree": 2, "disagree": 0}, "on_each_pair's_order": {"agree": 1, "disagree": 0}, "mean_difference": 0.0, "mean_absolute_difference_as_percent_of_the_mean_size": 0.0, "mean_absolute_difference_in_changes_between_members_as_percent_of_their_mean_size": 0.0}, "rev-vdW-DF2 against r²SCAN+rVV10": {"on_each_member's_sign": {"agree": 2, "disagree": 0}, "on_each_pair's_order": {"agree": 1, "disagree": 0}, "mean_difference": -0.255, "mean_absolute_difference_as_percent_of_the_mean_size": 9.2, "mean_absolute_difference_in_changes_between_members_as_percent_of_their_mean_size": 45.9}, "RPBE against r²SCAN+rVV10": {"on_each_member's_sign": {"agree": 2, "disagree": 0}, "on_each_pair's_order": {"agree": 1, "disagree": 0}, "mean_difference": -0.555, "mean_absolute_difference_as_percent_of_the_mean_size": 20.0, "mean_absolute_difference_in_changes_between_members_as_percent_of_their_mean_size": 36.5}}}, {"quantity": "the reaction energy, in eV", "methods_and_checks": ["Plane-wave PAW DFT on slabs in the DFT code, with no zero-point terms. A learned potential proposed the structures, r²SCAN+rVV10 converged them, and any other method is a single point on those. This sort of step missed our check against measurements. Against 6 measured barriers to the desorption of H₂ from Si, Ge and diamond, and of HCl and HBr from Ge, with zero-point terms added and the lowest of our mechanisms for each, r²SCAN+rVV10 was off by 0.33 eV on average (15% of their mean size), and too high in 4. On the same structures the error was 0.34 eV (15%) in HSE06-D3(BJ), 0.43 eV (19%) in rev-vdW-DF2, 0.49 eV (21%) in RPBE. Of 8 differences over 0.3 eV between those cases, r²SCAN+rVV10 had the right sign in 8, and was off by 0.63 eV (39%) on average. Most of the references rest on desorption peaks with an assumed prefactor, and are uncertain by about 15%. The largest misses, on diamond, are each for one mechanism. RPBE has no dispersion term, so can put a state that dispersion binds, as it does a large adsorbed molecule, far too high. The methods' agreement is therefore also counted without it. A value “on a cluster” is a hybrid's on the slab, corrected to the named method on a cluster that is cut from it, and so isn't independent of that hybrid's."], "members": [{"member": "Ge, at neighbouring atoms of two dimers in one row (Ge–Cl and Ge–H)", "note": "Its own record lists a doubt.", "r²SCAN+rVV10": 2.35, "HSE06-D3(BJ)": 2.35, "rev-vdW-DF2": 1.9, "RPBE": 1.62, "ωB97M-V on a cluster": 2.44}, {"member": "Si, at neighbouring atoms of two dimers in one row (Si–Cl and Si–H)", "note": "Its own record lists a doubt.", "r²SCAN+rVV10": 3.2, "HSE06-D3(BJ)": 3.2, "rev-vdW-DF2": 3.14, "RPBE": 2.78}], "agreement": {"margin": 0.03, "all methods but RPBE and ωB97M-V on a cluster": {"on_each_member's_sign": {"agree": 2, "disagree": 0}, "on_each_pair's_order": {"agree": 1, "disagree": 0}}, "all methods": {"on_each_member's_sign": {"agree": 2, "disagree": 0}, "on_each_pair's_order": {"agree": 1, "disagree": 0}}, "HSE06-D3(BJ) against r²SCAN+rVV10": {"on_each_member's_sign": {"agree": 2, "disagree": 0}, "on_each_pair's_order": {"agree": 1, "disagree": 0}, "mean_difference": 0.0, "mean_absolute_difference_as_percent_of_the_mean_size": 0.0, "mean_absolute_difference_in_changes_between_members_as_percent_of_their_mean_size": 0.0}, "rev-vdW-DF2 against r²SCAN+rVV10": {"on_each_member's_sign": {"agree": 2, "disagree": 0}, "on_each_pair's_order": {"agree": 1, "disagree": 0}, "mean_difference": -0.255, "mean_absolute_difference_as_percent_of_the_mean_size": 9.2, "mean_absolute_difference_in_changes_between_members_as_percent_of_their_mean_size": 45.9}, "RPBE against r²SCAN+rVV10": {"on_each_member's_sign": {"agree": 2, "disagree": 0}, "on_each_pair's_order": {"agree": 1, "disagree": 0}, "mean_difference": -0.575, "mean_absolute_difference_as_percent_of_the_mean_size": 20.7, "mean_absolute_difference_in_changes_between_members_as_percent_of_their_mean_size": 36.5}}}]}